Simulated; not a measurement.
{"film": "amorphous In–Ga–Zn oxide (In:Ga:Zn = 3:1:1)", "defect": "one added Cl", "series": "Added Cl atoms in amorphous In–Ga–Zn oxide (In:Ga:Zn = 3:1:1), from site to site", "method": "Plane-wave PAW DFT in our DFT code, at the one k-point (¼, ¼, ¼) and at the film's own fixed lattice. r²SCAN found the structures, with the middle of a smooth cutoff at 330 eV in the searches and then at 540 eV. HSE06, DD-PBE0 and HISS are single points at those structures, at 510 eV. DD-PBE0 has 1/ε∞ = 0.26 of exact exchange, by the film's calculated ε∞, and HISS is a double range-separated hybrid. An even number of electrons was relaxed without spin, and then tested for a lower magnetic state in r²SCAN, but not in the hybrids. \"HSE06, relaxed\" is no single point, but has each structure converged again in HSE06. At each charge DFT relaxed starting structures about the site. Where a first round of those gave a form of the wanted sort, with an even number of electrons, a learned potential proposed more. The lowest form of that sort was taken, which needn't be the lowest in the cell. Where hops were searched, it then settled, step by step, into any lower minimum that it reaches with its charge kept, either over less than 0.2 eV or, if that minimum is no hop away, by a way no higher than its lowest hop. The film wasn't annealed about it. Only the ion Cl⁻ was searched, between the film's atoms or in the place of an O that it pushes out. The first starts lay within about 3.5 Å of the chosen O, and were followed wherever they relaxed to. A formation energy has the Fermi level at the same method's conduction edge, counts Cl from ½Cl₂ at rest, and has Kumagai and Oba's correction for a charge's images. The edges are from a 2×2×2 mesh through Γ. Electrons that spread over more than a quarter of the atoms are the band's, and give no value. Atoms' charges and spins, lengths and harmonic wavenumbers are r²SCAN's, the last with all but the defect's own atoms held. A free energy adds the ideal gases, those atoms' modes and an O₂'s spin states, less the chosen O's three modes for each O of the film that those atoms include or replace, and no other change in the film's vibrations or edges. To see whether the glass itself had relaxed, each of r²SCAN's forms was undone and relaxed, which can miss a gain. A form one hop away wasn't, and may include one. It's the end of a hop that was recorded, and others may end lower. In, Ga and Zn count as bonded to O, F or N within 2.65, 2.35 and 2.5 Å, and to Cl within 0.35 more. Two anions are bonded within 2.1 Å, or 2.3 with Cl. A metal's count of O leaves out an added O₂. Its bond to O is broken or made if it passes that length by 0.15 Å on both sides. Coordinates are in Å from the middle of the defect's anions, or from the O that has most of a lone hole, as are a form's distances to the chosen site and to other forms. The film's change leaves out any atom that is added or taken out, with its bonds.", "film's_making": "The film is modelled by 8 cubic, periodic and stoichiometric cells of 168 atoms, with no surface and no hydrogen of their own. A learned potential cooled each from a melt, at 10 K/ps from 1,900 to 700 K, at no pressure. r²SCAN relaxed the cells to zero pressure, though a cube keeps a shear stress of about 1 GPa, and aged them: it put a vacancy (neutral, and +2) or a proton at each O, or a hydride beside each metal atom, relaxed, undid that and relaxed again, and kept any form that was over 0.04 eV lower with no O–O or metal–metal bond. A wider search can still find lower ones. A sputtered or ALD film isn't made so, and its structure may differ.", "known_errors": "At 30 sites of ten such defects in three compositions, r²SCAN's search was repeated with up to twice the starts and other random shakes. Of their 55 forms, 51 kept their energy within 0.05 eV. The other four differed by 0.3 to 0.5 eV (20 to 35% of r²SCAN's mean gap), two each way, so a search can miss a lower form. In cells four times as large, relaxed again in r²SCAN at the lower cutoff and with no new search, 55 formation energies moved by 0.13 eV, and 39 levels by 0.12 (root mean squares; both about 9% of that gap). Those of charged added O, of two holes and of two trapped electrons moved by up to 0.5. At the same structures, 16 r²SCAN levels differed in VASP by 0.04 eV, and 47 formation energies by 0.08 (root mean squares; 3 and 6% of that gap).", "lab_check": "No energy or level of this defect in an amorphous film was compared with a measurement, so those and their trends with composition are unchecked. In crystals, the enthalpies of making ZnCl₂, GaCl₃ and InCl₃ from their metals' oxides and Cl₂, with O₂ given off, were compared with measured ones, at 298 K and with r²SCAN's harmonic modes. HSE06's were 0.06 eV off for each Cl (a root mean square; 25% of these small enthalpies), within our bar of 0.2 eV, r²SCAN's 28%, DD-PBE0's 24% and HISS's 9%. HSE06's changes between metals were off by 12% of the measured changes, within our bar of 50%. None has dispersion, which would lower these open crystals, so errors may cancel there. HSE06's gap of amorphous InGaZnO₄ is 21% under measured ones, and DD-PBE0's and HISS's are 8 to 9% over.", "cell": {"atoms": "In42 Ga14 Zn14 O98", "side_Å": 12.97, "film's_density_g/cm³": 6.27}, "site": "cell 8, site 148, an O that was chosen at random, apart from its cell's others", "cell's_gap_eV": {"r²SCAN": 0.95, "HSE06": 2.0, "DD-PBE0": 2.79, "HISS": 2.9, "HSE06, relaxed": 2.06}, "calculated_static_permittivity_in_the_correction": 13.9, "charges": [{"charge": "−1", "starting_structures": "45", "it_is": "a chloride ion", "its_anions": [{"atom": "Cl", "its_metals_(and_how_many_O_each_has)": "In at 2.60 Å (5 O), In at 2.76 Å (6 O), In at 2.80 Å (5 O), In at 2.91 Å (5 O)", "Bader_charge_e": -0.69}], "from_the_chosen_site_Å": 5.85, "film's_change": {"furthest_move": "O by 0.94 Å", "move_over_0.5_Å": "5 O and 1 In", "bonds_broken": "4 In–O", "bonds_made": "4 In–O and 1 Zn–O"}, "atoms_within_3.5_Å_xyz": "Cl 0.00 0.00 0.00; In -0.27 2.50 -0.67; O 1.24 -2.09 -1.18; In 1.68 -1.81 1.24; In 2.29 -0.14 -1.61; O 1.36 1.79 -1.79; In -0.52 -1.64 -2.35; O 1.00 0.01 2.75; O -2.65 -0.86 0.92; O -2.22 1.92 -0.29; O -0.36 -2.38 1.94; Ga -2.71 0.98 1.17; Ga -1.66 -2.61 0.61; O -1.54 1.31 2.55; O 3.24 -0.84 0.17; O 0.86 3.15 1.04; In -1.05 -0.66 3.24", "its_own_atoms'_wavenumbers_cm⁻¹": [267, 225, 151], "formation_energy_eV": {"r²SCAN": -0.58, "HSE06": -0.41, "DD-PBE0": -0.79, "HISS": -0.99, "HSE06, relaxed": -0.45}, "of_which_the_images'_correction_in_r²SCAN_eV": 0.05, "to_add_for_a_free_energy_eV": {"against": "1 bar of Cl₂"}}], "note_on_the_runs": "A run of rough relaxations has up to four, with the time of all and the steps of the longest.", "run_times": ["rough r²SCAN relaxations of a search, in our DFT code, 14 runs (168 to 169 atoms): 126 to 1,567 s each on 4 vCPUs (AMD EPYC, Intel Xeon).", "relaxations with a learned potential, and not DFT (169 atoms): 8 s on one shared H100.", "r²SCAN relaxation and single point, in our DFT code, 2 runs (168 to 169 atoms): 304 to 414 s each on 8 vCPUs (AMD EPYC, Intel Xeon).", "single points in HSE06, DD-PBE0, HISS, with the search for lower states, in our DFT code (169 atoms): 45 s on one H100.", "HSE06 relaxation and single point, in our DFT code (169 atoms): 29 s on one H100.", "r²SCAN force constants by finite differences, in our DFT code, 2 runs (168 to 169 atoms): 298 to 306 s each on 8 vCPUs (AMD EPYC, Intel Xeon).", "the molecule Cl₂ in each method, with its modes, in our DFT code (2 atoms): 277 s on 8 vCPUs (Intel Xeon).", "rough r²SCAN relaxations of a search, in our DFT code (168 atoms): 62 s on 8 vCPUs (AMD EPYC).", "single points in HSE06, DD-PBE0, HISS, with the search for lower states, in our DFT code (168 atoms): 39 s on one H200.", "HSE06 relaxation and single point, in our DFT code (168 atoms): 23 s on one H200.", "single points in r²SCAN, HSE06, DD-PBE0, HISS, with the search for lower states, in our DFT code (168 atoms): 119 s on one H200.", "single points in HSE06, with the search for lower states, in our DFT code (168 atoms): 42 s on one H200."]}